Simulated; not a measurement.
{"formula": "TlHgUBr6", "space_group": "P-31c", "property": "electric field gradients and quadrupole couplings", "method": {"name": "r²SCAN+U (U = 1 eV on uranium)", "program": "dft", "known_error": "In our tests on 74 crystals, none a known magnet or with a U, 83 quadrupole couplings lay typically 10% from the measured ones, but small ones can be far off, and in four salts with nearly degenerate d orbitals Fe's Mössbauer splittings were mostly 1.6 to 3 times too large."}, "notes": ["The gradients are for atoms at rest. Vzz is the tensor's principal value of largest size. A coupling is the size of eQVzz/h, for the isotope's tabulated quadrupole moment Q (Stone, IAEA, INDC(NDS)-0833, 2021). The gradients are calculated with harder PAW data than usual, which can change the gradients at elements other than Hg by about a tenth.", "Spin–orbit coupling is left out, which can move the gradients at and beside Tl, Hg and U. In our tests it moved some heavy elements' by next to nothing, and Bi's in Bi₂Se₃ by over half.", "The gradients are those of the magnetic state, whose order, uneven filling of the orbitals or slight distortion can give a site a gradient or an asymmetry that the structure's symmetry forbids. Where it makes a site's atoms differ, the largest is given. An NQR line leaves out the hyperfine field of that order, which would split it.", "The remaining notes are on the crystal's structure and ground state.", "The ground state's moments on uranium are the spins alone, without the orbital moments that spin–orbit coupling brings. The real moments on uranium, and their order, may be quite different, or they may vanish.", "In our tests on UO₂, CeO₂ and CeF₃, the gap in r²SCAN+U was about 1 to 3 eV too narrow (against the measured gaps in Chen and Kaltsoyannis, J. Phys. Chem. C 126, 11426, 2022; Lukens et al., Chemical Science, 2023; and Itoh et al., Journal of Luminescence, 2009).", "With spin–orbit coupling a gap in r²SCAN+U is usually too narrow, so it needn't be nearer the real one than the gap without.", "r²SCAN+U can choose the wrong magnetic order, or give one to a crystal that really has none."], "caution": "The crystal's structure or ground state is in some doubt; see the notes after the results.", "structure": {"cell": {"a": 8.147, "c": 13.284}, "sites": [["Tl", "2c", "1/3", "2/3", 0.25], ["Hg", "2b", 0, 0, 0], ["U", "2d", "2/3", "1/3", 0.25], ["Br", "12i", 0.0578, 0.3992, 0.6325]], "relaxed_in": "r²SCAN+U (U = 1 eV on uranium)", "starting_structure": "a calculated one from the Alexandria database"}, "values": {"sites": {"Tl": {"Vzz_1e21_V_per_m2": 4.43, "asymmetry": 0.0}, "U": {"Vzz_1e21_V_per_m2": null}, "Br": {"Vzz_1e21_V_per_m2": 11.1, "asymmetry": 0.65, "isotope": "79Br", "quadrupole_coupling_size_MHz": 82.6, "highest_NQR_line_MHz": 44.1}}}, "ground_state": {"method": "r²SCAN+U", "program": "dft", "energy_above_hull_meV_per_atom": 130, "magnetic_order": "antiferromagnetic"}, "notes_on_the_results": {"notes": ["In 10²¹ V/m², Vzz comes out as +3.48 (asymmetry 0.00) at U. That isn't given as a value, since the f shell may be partly filled, and this calculation can't be relied on for which of its orbitals are filled.", "Among the atoms of Hg, Vzz lies along 2 different directions.", "The remaining notes are on the crystal's structure and ground state.", "The electrons with a U may settle in several states, and this is the lowest that a search found in this cell.", "The ground state's band edges weren't searched for again with spin–orbit coupling, so its gap with that may be too wide."]}, "run_times": {"this_property": ["r²SCAN+U single point with electric field gradients (36 atoms, 54 k-points, spin-polarised, 800 eV cutoff): 7.3 min on 32 vCPUs (Intel Xeon)."]}}